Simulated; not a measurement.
{"formula": "Hf2WPd", "space_group": "P4/mmm", "property": "Bader charges", "method": {"name": "r²SCAN, with Bader's analysis of the density", "program": "our DFT code", "known_error": "In our tests on over 100 crystals, our DFT code's and VASP's mean charges of an element differed by 0.01 e in the median, and by about 0.3 e at most, in perchlorates, where our DFT code's match a calculation with all the electrons."}, "notes": ["A Bader charge is not an oxidation state: in a salt it's usually smaller, and in an alloy it also counts how the atoms share the space.", "Our own script averages the atoms' charges, and gives any maximum of the density on a bond between two like atoms of a non-metal or metalloid to those atoms.", "Electrons between the atoms, as in an electride, count as an atom's unless the density has a maximum there.", "The values leave out spin–orbit coupling."], "values": {"mean_charges_e": {"Hf": 1.34, "W": -1.32, "Pd": -1.36}, "mean_basin_volumes_Å3": {"Hf": 14.2, "W": 22.4, "Pd": 21.8}}, "structure": {"cell": {"a": 3.316, "c": 6.6}, "sites": [["Hf", "2g", 0, 0, 0.2424], ["W", "1c", 0.5, 0.5, 0], ["Pd", "1d", 0.5, 0.5, 0.5]], "relaxed_in": "r²SCAN", "starting_structure": "a calculated one from the Alexandria database"}, "ground_state": {"method": "r²SCAN", "program": "our DFT code", "energy_above_hull_meV_per_atom": 74, "magnetic_order": "none"}, "run_times": {"this_property": ["Our DFT code, r²SCAN single point with Bader charges (4 atoms, 2,744 k-points): 30 s on 4 vCPUs (AMD EPYC)."]}}